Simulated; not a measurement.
{"formula": "MgNiSi2O6", "space_group": "C2/c", "property": "lattice thermal conductivity", "of": {"temperature_K": 600}, "method": {"name": "the phonons' Boltzmann equation with three-phonon, four-phonon and isotope scattering but none by spins, and wave-like tunnelling between branches, on forces from r²SCAN+U", "program": "The DFT code, phono3py 4.13 and FourPhonon 1.3, with our own scripts for the force constants", "known_error": "In our test of r²SCAN near 300 K on 44 crystals that are bonded in three dimensions, it lay typically 13% above single crystals' measured values and 50% above polycrystals', and one in ten was off by a factor of 2. None of those was a metal or a magnet, or held hydrogen."}, "notes": ["The crystal is taken as perfectly ordered, and any mixing of its elements on one kind of site, as in a solid solution, would usually lower the conductivity, and greatly if their masses differ widely.", "The conductivity is a mean over directions, for the perfect lattice as it is at 0 K, whether or not that survives to this temperature.", "The force constants were fitted to the forces in 36 randomly displaced supercells, with Born charges found by perturbation theory with PBEsol+U, on the crystal as relaxed in that, with a U of 6.2 eV on Ni.", "The forces are those of the antiferromagnetic state that was calculated, at 0 K. Heat that the spins carry is left out, and so is their scattering of phonons. That scattering would lower the lattice's part, above all where the spins are disordered. In our test at 300 K, MnF₂, MnO and MnTe, and NiO and Fe₂O₃ with a U, came out at 0.7 to 1.4 times their measured conductivities, but Cr₂O₃ at 3.4 times.", "The strongest bonds set the cubic forces' share, which says little of a loosely held atom.", "The carriers' medians are weighted by the heat that each mode carries, and that of the free path needn't be the product of the other two. These medians follow whichever modes still carry the heat, so more scattering can raise them.", "Branches are counted from the lowest at each wavevector.", "The phonons' mesh has 350 wavevectors, and a listed mode's share of the heat is that of all its equivalent wavevectors together. The modes nearest Γ also stand for the longer waves that the mesh misses, so their shares, and those of the lowest frequencies, depend on the mesh.", "Tunnelling between branches is in the conductivity, and is left out of the shares of the heat and of the medians.", "An element's sites are numbered in the order in which the structure lists them.", "The heat capacity and the diffusivity too are the vibrations' alone.", "Wavevectors q are in the reciprocal axes of the conventional cell.", "The remaining notes are on the crystal's structure and ground state.", "In our tests on oxides of divalent Mn or Ni, the gap in r²SCAN with a U was mostly too narrow, by up to 1.8 eV.", "r²SCAN+U can choose the wrong magnetic order, or give one to a crystal that really has none."], "caution": "The crystal's structure or ground state is in some doubt; see the notes after the results.", "structure": {"cell": {"a": 9.393, "b": 8.787, "c": 4.976, "beta": 102.12}, "sites": [["Mg", "4e", 0, 0.2687, 0.25], ["Ni", "4e", 0, 0.9057, 0.25], ["Si", "8f", 0.2007, 0.4097, 0.7891], ["O", "8f", 0.1227, 0.0919, 0.1412], ["O", "8f", 0.121, 0.2656, 0.6328], ["O", "8f", 0.1463, 0.4408, 1.0835]], "relaxed_in": "r²SCAN+U (U = 2.4 eV on Ni)", "starting_structure": "a calculated one from the Materials Project"}, "values": {"conductivity_W_per_m_K": 6.2, "conductivity_by_axis_W_per_m_K": {"a": 5.2, "b": 5.0, "c": 7.9}, "principal_conductivities_W_per_m_K": [4.7, 5.0, 9.1], "isotopically_pure_conductivity_W_per_m_K": 6.3, "conductivity_in_100_nm_grains_W_per_m_K": 4.9, "conductivity_by_axis_within_one_100_nm_grain_W_per_m_K": {"a": 4.0, "b": 3.6, "c": 6.5}, "frequency_below_which_heat_is_carried_in_100_nm_grains_cm-1": {"50%": 121, "90%": 382}, "percent_of_heat_by_the_lowest_three_branches_in_100_nm_grains": 64, "lattice_thermal_diffusivity_mm2_per_s": 1.7, "isochoric_heat_capacity_MJ_per_m3_K": 3.6, "heat_carriers": {"median_free_path_nm": 18, "median_speed_km_per_s": 4.4, "median_lifetime_ps": 3.8, "percent_of_heat_capacity_that_carries_half_the_heat": 0.68}, "frequency_below_which_heat_is_carried_cm-1": {"50%": 102, "90%": 316}, "percent_of_heat_by_frequency_cm-1": {"0 to 50": 16, "50 to 100": 33, "100 to 150": 23, "150 to 200": 8, "200 to 250": 5, "250 to 300": 3, "300 to 350": 3, "350 to 400": 2, "400 to 450": 1, "450 to 500": 1, "over 500": 5}, "percent_of_heat_by_branch": {"1": 18, "2": 32, "3": 22, "4": 3, "5": 2, "6": 1, "7 to 60": 21}, "modes_that_carry_the_most_heat": [{"branch": 2, "at": "q = (0, 1/5, 0)", "equivalent_wavevectors": 2, "frequency_cm-1": 39, "speed_km_per_s": 5.1, "lifetime_ps": 50, "percent_of_heat": 4.7}, {"branch": 3, "at": "q = (1/5, 0, 0)", "equivalent_wavevectors": 2, "frequency_cm-1": 63, "speed_km_per_s": 8.5, "lifetime_ps": 17, "percent_of_heat": 4.1}, {"branch": 2, "at": "q = (0, 0, 1/7)", "equivalent_wavevectors": 2, "frequency_cm-1": 48, "speed_km_per_s": 4.9, "lifetime_ps": 27, "percent_of_heat": 3.1}, {"branch": 3, "at": "q = (0, 1/5, 1/7)", "equivalent_wavevectors": 4, "frequency_cm-1": 106, "speed_km_per_s": 8.2, "lifetime_ps": 5.3, "percent_of_heat": 2.6}, {"branch": 2, "at": "q = (1/5, 1/5, 0)", "equivalent_wavevectors": 4, "frequency_cm-1": 47, "speed_km_per_s": 4.5, "lifetime_ps": 19, "percent_of_heat": 2.4}, {"branch": 3, "at": "q = (0, 0, 1/7)", "equivalent_wavevectors": 2, "frequency_cm-1": 87, "speed_km_per_s": 8.7, "lifetime_ps": 6.5, "percent_of_heat": 2.4}, {"branch": 3, "at": "q = (0, 1/5, 0)", "equivalent_wavevectors": 2, "frequency_cm-1": 57, "speed_km_per_s": 7.3, "lifetime_ps": 11, "percent_of_heat": 2.2}, {"branch": 2, "at": "q = (0, 1/5, 1/7)", "equivalent_wavevectors": 4, "frequency_cm-1": 57, "speed_km_per_s": 4.6, "lifetime_ps": 13, "percent_of_heat": 2.0}], "heat_capacity_weighted_anharmonic_linewidth_percent_of_frequency": 2.3, "cubic_forces_at_classical_thermal_displacements_percent_of_harmonic": 19, "four_phonon_percent_of_heat_carrying_phonons_scattering": 10, "tunnelling_percent_of_conductivity": 13}, "ground_state": {"method": "r²SCAN+U", "program": "dft", "energy_above_hull_meV_per_atom": 14, "magnetic_order": "antiferromagnetic"}, "notes_on_the_results": {"notes": ["The direction of the lowest principal value lies 20° from a.", "The conductivity would be 11% higher without four-phonon scattering, and unchanged in the relaxation-time approximation.", "Our own correction for the longest sound waves, which phono3py's mesh samples poorly, gives 14% of the conductivity.", "The grains' walls are taken to scatter every phonon. The conductivity in grains includes 0.79 W/(m K) of tunnelling, which was calculated again with the walls' scattering added to the modes' widths. The values by axis within one grain include tunnelling.", "Tunnelling isn't calculated again for the mean values without four-phonon scattering and with one isotope of each element, but is held at 0.78 W/(m K).", "By the fitted force constants, the lowest optical mode at Γ is 160 cm⁻¹, with 40% of its kinetic energy on Ni, 26% on O, 22% on Si and 12% on Mg; and the lowest mode of the waves that double the cell, at q = (1/2, 1/2, 0), is 98 cm⁻¹, with 36% of its kinetic energy on O (15% on O1 and 14% on O3), 30% on Ni, 22% on Si and 11% on Mg. A mode can be low because its atoms are heavy, so these shares needn't show which atom is held most loosely.", "A separate calculation of its harmonic spectrum, by frozen waves, found no imaginary mode at its own wavevectors.", "The remaining notes are on the crystal's structure and ground state.", "The crystal's relaxation moved far from the starting structure."]}, "run_times": {"this_property": ["Drawing of randomly displaced supercells: 4 s on 4 vCPUs (Intel Xeon).", "r²SCAN+U single point, 2 runs (200 atoms, 4 k-points, spin-polarised): 75 to 94 s each on 16 vCPUs (Intel Xeon).", "r²SCAN+U single point, 2 runs (200 atoms, 4 k-points, spin-polarised): 5 s each on one H100 GPU.", "r²SCAN+U single point, 36 runs (spin-polarised): from 51 s (120 atoms, 3 k-points) to 7.7 min (160 atoms, 4 k-points) on 4 vCPUs, summing to 98 min.", "PBEsol+U single point, 2 runs (40 atoms, spin-polarised): 31 s (24 k-points) and 57 s (108 k-points) on 4 vCPUs.", "PBEsol+U relaxation (40 atoms, 24 k-points, spin-polarised, 6 steps): 60 s on 4 vCPUs (Intel Xeon Platinum 8488C).", "PBEsol+U single point with band energies, 2 runs (40 atoms, 108 k-points, spin-polarised): 51 s (bands at 20 k-points) and 92 s (bands at 67 k-points) on 4 vCPUs (AMD EPYC 9R45).", "PBEsol+U DFPT permittivity and Born charges with their ground state (40 atoms, 24 k-points, 48-point k-mesh for the field's response in a reduced basis, spin-polarised): 5.7 min on 16 vCPUs (Intel Xeon).", "phono3py and FourPhonon, phonon Boltzmann transport with three-phonon scattering and randomly sampled four-phonon processes, after a fit of force constants to given forces (20 atoms, 350 three-phonon q-points): 6.0 min on 16 vCPUs (AMD EPYC).", "Together these used 11 vCPU-hours and 9 s of an H100."]}}